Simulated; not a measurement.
{"formula": "Ta3AlN", "space_group": "Cmcm", "property": "plasma frequency and Fermi velocity", "method": {"name": "r²SCAN", "program": "The DFT code and BoltzTraP2 26.3.1", "known_error": "In our tests on 28 metals, its plasma frequencies missed the measured ones by 13% in the median and were mostly too high, most of all in the magnets Fe and FeSn, at 1.7 and 2.6 times the measured."}, "notes": ["BoltzTraP2 interpolated the bands from 684 irreducible k-points. The sums over the Fermi surface are at 300 K, without spin–orbit coupling. The plasma frequency is Drude's, unscreened. All electrons are taken to have one mean free path λ, which isn't calculated. Correlations that make electrons heavier are left out."], "values": {"plasma_frequency_eV": 4.38, "rms_fermi_velocity_1e5_m_per_s": 5.05, "resistivity_times_mean_free_path_1e-16_ohm_m2": 14.0, "lowest_plasma_frequency_eV": 3.37, "highest_plasma_frequency_eV": 5.63, "resistivity_times_mean_free_path_along_best_axis_1e-16_ohm_m2": 9.19, "resistivity_times_mean_free_path_along_worst_axis_1e-16_ohm_m2": 21.4}, "structure": {"cell": {"a": 3.185, "b": 10.758, "c": 8.42}, "sites": [["Ta", "4c", 0, 0.042, 0.25], ["Ta", "8f", 0, 0.3652, 0.0438], ["Al", "4c", 0, 0.744, 0.25], ["N", "4a", 0, 0, 0]], "relaxed_in": "r²SCAN", "starting_structure": "a calculated one from the Alexandria database"}, "ground_state": {"method": "r²SCAN", "program": "dft", "energy_above_hull_meV_per_atom": 74, "magnetic_order": "none"}, "notes_on_the_results": {"notes": ["The plasma frequency is 5.63 eV along c, 3.83 along b and 3.37 along a, with a root mean square of 4.38. On their own k-mesh, these sums have 0.42 states per eV and atom at the Fermi level.", "The resistivity times λ is 9.19 × 10⁻¹⁶ Ω m² along c, 17.0 along b and 21.4 along a, with a harmonic mean of 14.0."]}, "run_times": {"this_property": ["r²SCAN single point with band energies, 5 runs (10 atoms, 288 k-points): from 9 s (bands at 114 k-points) to 14 s (bands at 684 k-points) on 16 vCPUs (AMD EPYC), summing to 57 s.", "BoltzTraP2, band interpolation and Boltzmann transport, 3 runs (10 atoms, 8 bands): from 5 s (114 irreducible k-points) to 9 s (684 irreducible k-points) on 4 vCPUs (AMD EPYC), summing to 21 s.", "Together these used 17 vCPU-minutes."]}}